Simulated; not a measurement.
{"formula": "CaZnIn4", "space_group": "Cmcm", "property": "relaxed structure and formation energy", "method": {"name": "r²SCAN", "program": "dft", "known_error": "On alloys and other crystals with few anions or none in our tests, it missed measured formation enthalpies by 0.05 eV per atom and volumes by 1.5% on average. Its competing phases and elements may have used any of our builds. Put on one zero, their energies agreed within 0.13 meV per atom in nine of ten, but about one magnetic run in fifty ended in another state."}, "notes": ["The hull is built from a list of measured and predicted phases of these elements, in the same method. Most of those were relaxed by a learned potential and then loosely by DFT, which in a few left the potential's cell as it was.", "The states at the Fermi level are averaged over about 0.1 eV.", "A label such as In1 counts that element's sites, in the structure's order.", "The formation energy is relative to fcc Ca, hcp Zn and tetragonal In.", "Our list of phases has no other structure of this formula, so none was compared."], "values": {"formation_energy_eV_per_atom": -0.265, "energy_above_hull_meV_per_atom": 50, "cohesive_energy_eV_per_atom": 2.46, "band_gap_eV": 0.0, "states_at_fermi_level_per_eV_per_atom": 0.36, "unenhanced_sommerfeld_coefficient_mJ_per_K2_per_mol_of_atoms": 0.85, "density_g_per_cm3": 6.37, "volume_Å3_per_atom": 24.54, "magnetic_order": "none", "dimensions_of_bonding": 3, "is_polar": false, "nearest_neighbours_Å": {"Zn–In": 2.74, "In–In": 3.02, "Ca–In": 3.28}, "neighbours": {"Ca": "13 In at 3.28 to 3.84 Å and 2 Zn at 3.47 Å", "Zn": "7 In (2 at 2.74, 1 at 2.84 and 4 at 2.85 Å) and 2 Ca at 3.47 Å", "In1": "8 In (6 at 3.15 and 2 at 3.73 Å) and 4 Ca at 3.60 Å [distorted cuboctahedron]", "In2": "1 Zn at 2.84 Å, 8 In (4 at 3.15 and 4 at 3.34 Å) and 3 Ca (1 at 3.28 and 2 at 3.84 Å)", "In3": "3 Zn (1 at 2.74 and 2 at 2.85 Å), 6 In at 3.02 to 3.44 Å and 3 Ca (2 at 3.33 and 1 at 3.84 Å) [distorted cuboctahedron]"}, "lowest_mixture_of_other_formulas": [{"formula": "CaIn2", "space_group": "P6_3/mmc", "share_of_atoms": 0.461, "formation_energy_eV_per_atom": -0.594, "structure_is_from": "the Materials Project"}, {"formula": "In", "space_group": "Cmce", "share_of_atoms": 0.359, "formation_energy_eV_per_atom": -0.019, "lies_below_the_elements_reference": true, "structure_is_by_analogy": true}, {"formula": "Ca4Zn51", "space_group": "R-3", "share_of_atoms": 0.18, "formation_energy_eV_per_atom": -0.196, "structure_is_from": "the Materials Project"}], "energy_above_that_mixture_meV_per_atom": 50}, "structure": {"cell": {"a": 4.504, "b": 17.518, "c": 7.465}, "sites": [["Ca", "4c", 0, 0.3802, 0.25], ["Zn", "4c", 0, 0.7295, 0.25], ["In", "4a", 0, 0, 0], ["In", "4c", 0, 0.5675, 0.25], ["In", "8f", 0, 0.1787, 0.0476]], "relaxed_in": "r²SCAN", "before_relaxation": {"source": "a calculated one from the Alexandria database", "space_group": "C2/m", "cell": {"a": 17.607, "b": 4.536, "c": 7.645, "beta": 94.16}, "sites": [["Ca", "4i", 0.3766, 0, 0.2574], ["Zn", "4i", 0.2711, 0, 0.7588], ["In", "2a", 0, 0, 0], ["In", "2c", 0, 0, 0.5], ["In", "4i", 0.1775, 0, 0.0436], ["In", "4i", 0.1796, 0, 0.4491], ["In", "4i", 0.4346, 0, 0.7439]]}}, "notes_on_the_results": {"notes": ["DFT reaches this structure both by itself and after a learned potential has taken the relaxation's first steps. No distortion of lower symmetry was looked for, except any that an order of spins or orbitals brings, so the crystal may be unstable against one.", "The crystal's relaxation began in space group C2/m with 12 atoms in the primitive cell, and ended within 0.03 Å of the higher symmetry of space group Cmcm.", "No moments survive from a start with parallel spins."]}, "run_times": {"relaxation_and_ground_state": ["The learned potential PET-MAD, first guess at the structure, which DFT may not use (12 atoms): 14 s on 4 vCPUs (AMD EPYC).", "r²SCAN single point, 3 runs (12 atoms): from 16 s (120 k-points, light settings) to 19 s (36 k-points, spin-polarised) on 4 vCPUs (AMD EPYC), summing to 52 s.", "r²SCAN single point (12 atoms, 120 k-points, spin-polarised, light settings): 12 s on 16 vCPUs (AMD EPYC).", "r²SCAN relaxation, 10 runs (12 atoms): from 12 s (48 k-points, 7 steps) to 43 s (150 k-points, 13 steps) on 16 vCPUs, summing to 4.7 min.", "r²SCAN single point with band energies (12 atoms, 162 k-points, bands at 225 k-points): 18 s on 16 vCPUs (AMD EPYC).", "Together these used 88 vCPU-minutes."]}}